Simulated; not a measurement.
{"formula": "Ag7Zn", "space_group": "Fm-3m", "property": "relaxed structure and formation energy", "method": {"name": "r²SCAN", "program": "dft", "known_error": "On alloys and other crystals with few anions or none in our tests, it missed measured formation enthalpies by 0.05 eV per atom and volumes by 1.5% on average. Its competing phases and elements may have used any of our builds. Put on one zero, their energies agreed within 0.13 meV per atom in nine of ten, but about one magnetic run in fifty ended in another state."}, "notes": ["A learned potential took the relaxation's first steps, and DFT finished it. No distortion of lower symmetry was looked for, except any that an order of spins or orbitals brings, so the crystal may be unstable against one.", "The hull is built from a list of measured and predicted phases of these elements, in the same method. Most of those were relaxed by a learned potential and then loosely by DFT, which in a few left the potential's cell as it was.", "In our tests the cohesive energies of 22 transition metals missed by 0.4 eV per atom on average, and a compound carries its elements' errors in proportion.", "The states at the Fermi level are averaged over about 0.1 eV.", "A label such as Ag1 counts that element's sites, in the structure's order.", "The formation energy is relative to fcc Ag and hcp Zn.", "Our list of phases has no other structure of this formula, so none was compared."], "values": {"formation_energy_eV_per_atom": -0.002, "energy_above_hull_meV_per_atom": 12, "cohesive_energy_eV_per_atom": 2.7, "band_gap_eV": 0.0, "states_at_fermi_level_per_eV_per_atom": 0.29, "unenhanced_sommerfeld_coefficient_mJ_per_K2_per_mol_of_atoms": 0.69, "density_g_per_cm3": 10.08, "volume_Å3_per_atom": 16.9, "magnetic_order": "none", "dimensions_of_bonding": 3, "is_polar": false, "nearest_neighbours_Å": {"Ag–Ag": 2.88, "Ag–Zn": 2.88}, "neighbours": {"Ag1": "12 Ag at 2.88 Å [cuboctahedron]", "Ag2": "10 Ag at 2.88 Å and 2 Zn at 2.88 Å [cuboctahedron]", "Zn": "12 Ag at 2.88 Å [cuboctahedron]"}, "lowest_mixture_of_other_formulas": [{"formula": "Ag", "share_of_atoms": 0.625}, {"formula": "Ag2Zn", "space_group": "P-62m", "share_of_atoms": 0.375, "formation_energy_eV_per_atom": -0.038, "structure_is_from": "Alexandria"}], "energy_above_that_mixture_meV_per_atom": 12}, "structure": {"cell": {"a": 8.147}, "sites": [["Ag", "4a", 0, 0, 0], ["Ag", "24d", 0, 0.25, 0.25], ["Zn", "4b", 0.5, 0.5, 0.5]], "relaxed_in": "r²SCAN", "before_relaxation": {"source": "a calculated one from the Alexandria database", "space_group": "Fm-3m", "cell": {"a": 8.24}, "sites": [["Ag", "4a", 0, 0, 0], ["Ag", "24d", 0, 0.25, 0.25], ["Zn", "4b", 0.5, 0.5, 0.5]]}}, "notes_on_the_results": {"notes": ["The relaxed crystal is itself among the listed phases, one from Alexandria.", "No lower state came from starting with parallel spins."]}, "run_times": {"relaxation_and_ground_state": ["The learned potential PET-MAD, first guess at the structure, which DFT may not use (8 atoms): 11 s on 4 vCPUs (AMD EPYC).", "r²SCAN single point, 5 runs (8 atoms): from 3 s (6×6×6 k-mesh, light settings) to 8 s (6×6×6 k-mesh, spin-polarised, light settings) on 4 vCPUs (AMD EPYC), summing to 23 s.", "r²SCAN relaxation (8 atoms, 7×7×7 k-mesh, 5 steps): 10 s on 4 vCPUs (AMD EPYC).", "r²SCAN single point with band energies (8 atoms, 7×7×7 k-mesh, bands at 72 k-points): 13 s on 4 vCPUs (AMD EPYC).", "Together these used 3.8 vCPU-minutes."]}}